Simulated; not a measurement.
{"property": "hyperfine couplings of a paramagnetic defect, as ESR and ENDOR would see them", "host": "4H-SiC", "formula": "SiC", "defect": "Al on a site of Si next to a vacancy of C", "symbol": "Al_Si–v_C", "charge": 0, "spin_S": "1/2", "lies_on": "the hexagonal site of C and the quasi-cubic site of Si", "method": "Every coupling is calculated by DFT, and not measured, in the plane-wave PAW program VASP 6.6.1 (a patched build), with the tensors as in Szász, Hornos, Marsman and Gali (Phys. Rev. B 88, 075202). Each is under its method's name: the screened hybrid HSE06; DD-PBE0, an unscreened hybrid with a share of 1/ε∞ = 0.151 of exact exchange (with ε∞ from r²SCAN in our DFT code); the meta-GGA r²SCAN; or the GGA PBEsol. With less exact exchange a trapped carrier tends to spread further. The cell has 160 sites, on r²SCAN's lattice from our DFT code, with the Γ point alone, a cutoff of 400 eV and the PAW files Al_GW, C and Si_GW. The starting structure and the spin came from an earlier search over sites, shapes and spins, in r²SCAN and HSE06 in our DFT code. HSE06 relaxed it at that spin, aiming at forces under 0.05 eV/Å. Each method was then made self-consistent at that one structure and spin, from HSE06's orbitals. To show the one k-point's error, which is probably smaller in the hybrids, PBEsol was also run on a 2×2×2 Monkhorst–Pack mesh. The contact term includes VASP's perturbative term for the core's polarisation at C, which VASP finds with a GGA's potential in every method. It leaves out the frozen core's polarisation at Al and Si. The calculation is scalar-relativistic, with no spin–orbit coupling, and so has no g shift and no orbital term. It has no vibrations either. Nuclear spins, moments and abundances are from EasySpin's table, after Stone (IAEA INDC(NDS)-0658 and 0650).", "lab_check": "For nuclei other than transition-metal guests' own, the method passed its check against 73 measured couplings of 45 centres: HSE06's median error in a coupling's size was 7%, with 65 within 30%. DD-PBE0's was 7%, r²SCAN's 10% and PBEsol's 19%. HSE06's median error in 16 measured quadrupole couplings' sizes was 8%, and 58 of 71 centres had the point group of their source's model. Signs weren't checked, and many of the measured values were read from abstracts or from others' tables. Another 8 measured centres have no finished calculation.", "known_error": "In tests in HSE06 on a few centres, the largest coupling of the atom with the most spin changed by up to 7% in a cell twice as large (5 centres, in SiC, AlN, Si₃N₄ and HfO₂), by up to 3% with a higher cutoff and finer grids (9 centres), and by under 1% when relaxed further (10). In the first two of those tests, weaker couplings changed by up to 11% and 6%. All of those were at the Γ point. For five more centres in smaller cells of InGaZnO₄, In₂O₃ and ZnO, three of them at a mean-value point, the higher cutoff and finer grids changed none by over 4%. In narrower gaps the spin reaches further, and the errors are larger: for Se⁺ in Si, in PBEsol, 512 sites on a mesh changed the nearest Si's coupling by about 20%, and a weaker one by over a factor of two. Each PAW file was tested on a few small radicals or free ions, against all-electron X2C in PySCF in the same functional, with the coupling's operator by our own code. Each isotope below has VASP's error in a for the worst test with s-like spin, and for the worst with pure p or d spin, whose a comes from polarisation alone, where there was such a test. Those errors are percentages of the all-electron HSE06 value, and a positive one lies on the side away from zero. With p or d spin, much of r²SCAN's and PBEsol's difference from HSE06 in a is this error in the core's treatment, so b and the atoms' spins compare the functionals more fairly. The field gradients weren't tested in that way. Quadrupole couplings of B, Zn, Ga, Ge and In may be somewhat off. Searching 61 defects again, with three times the random moves, found a lower state at 7 of their 183 stable charges (4%).", "definitions": "Couplings are for H = S·A·I, with the state's whole spin S, and include the sign of the isotope's magnetic moment. The isotropic part a is the contact term. The axial part b is half of the dipolar principal value of largest size, so an axial tensor has a + 2b along its axis and a − b across it. At g = 2, 28.0 MHz splits a line by 1 mT. Vzz is the electric field gradient's principal value of largest size, and η is |Vxx − Vyy|/|Vzz|. In the methods other than HSE06, b and Vzz are from the principal values whose axes lie nearest to HSE06's. An atom's spin is the net spin, in electrons, of all the space that is nearer to it than to any other atom, so a vacancy's is shared among its neighbours. The parts by angular momentum are those within its PAW sphere, which misses much of a diffuse orbital and can take in some of a neighbour's. Places are in Å from the defect's middle. They and the axes are in the Cartesian frame of the primitive cell below. A small v is a vacancy.", "notes": ["The quadrupole coupling of Al may be somewhat too small, through its PAW file."], "structure_in_HSE06": {"in_words": "One Al lies on a 4-fold site of Si, with 3 C at 1.96 to 1.97 Å. A 4-fold site of C is empty, 1.87 Å from the Al.", "atoms_as_element_x_y_z_spin": ["Al 0.00 0.88 0.30 0.02", "Si 1.50 -1.80 0.38 0.10", "Si -1.50 -1.81 0.39 0.10", "C 1.60 1.80 -0.34 0.00", "C -1.60 1.80 -0.35 0.00", "C 0.00 0.86 2.28 0.01", "Si 0.00 -0.84 -2.29 0.39"]}, "spin_on_all_atoms_by_element": {"HSE06": {"Al": 0.02, "C": 0.25, "Si": 0.72}, "DD-PBE0": {"Al": 0.03, "C": 0.26, "Si": 0.72}, "r²SCAN": {"Al": 0.02, "C": 0.25, "Si": 0.73}, "PBEsol": {"Al": 0.03, "C": 0.28, "Si": 0.69}, "PBEsol on the mesh": {"Al": 0.03, "C": 0.28, "Si": 0.69}}, "isotopes": {"²⁷Al": {"I": "5/2", "γ/2π_MHz/T": 11.103, "Q_barn": 0.1466, "natural_abundance_percent": 100.0, "tests_on_radicals": {"with s-like spin": {"all_electron_a_in_HSE06_MHz": 640, "VASP's_error_percent": {"HSE06": -1, "r²SCAN": -5, "PBEsol": 0}}, "with pure p spin": {"all_electron_a_in_HSE06_MHz": -118, "VASP's_error_percent": {"HSE06": 4, "r²SCAN": 11, "PBEsol": -4}}, "VASP's_error_in_b_in_HSE06_percent": 0}}, "²⁹Si": {"I": "1/2", "γ/2π_MHz/T": -8.465, "natural_abundance_percent": 4.6832, "tests_on_radicals": {"with s-like spin": {"all_electron_a_in_HSE06_MHz": -416, "VASP's_error_percent": {"HSE06": 1, "r²SCAN": -5, "PBEsol": 2}}, "with pure p spin": {"all_electron_a_in_HSE06_MHz": -145, "VASP's_error_percent": {"HSE06": 3, "r²SCAN": -15, "PBEsol": 8}}, "VASP's_error_in_b_in_HSE06_percent": -1}}, "¹³C": {"I": "1/2", "γ/2π_MHz/T": 10.708, "natural_abundance_percent": 1.07, "tests_on_radicals": {"with s-like spin": {"all_electron_a_in_HSE06_MHz": 288, "VASP's_error_percent": {"HSE06": 1, "r²SCAN": 9, "PBEsol": 5}}, "with pure p spin": {"all_electron_a_in_HSE06_MHz": 83.2, "VASP's_error_percent": {"HSE06": 5, "r²SCAN": 40, "PBEsol": 19}}, "VASP's_error_in_b_in_HSE06_percent": 3}}}, "about_the_shells": "No symmetry was imposed on the runs. The approximate point group has those of the crystal's operations that keep the nearby atoms within 0.07 Å (0.2 Å in a flexible network, if its bonds match), and the main spins and their couplings within 15%, in HSE06 or on a mesh if one was run. Spins and tensors are averaged over it, since the supercell and its k-point often have less symmetry than the defect. Where they split like nuclei by more than that, the group found is too low. A shell is the nuclei of one element that lie about as far from the defect's middle and whose principal values match within about 5% of the largest, by symmetry or by chance. Its values are their mean, and its place, neighbours and axis are those of one of them. Only the defect's own atoms, those with the most spin and the most strongly coupled are given, and none that lies nearly as close to the defect's image in the next cell. The values are for one frozen structure, whose spin can be gathered on fewer atoms than ESR finds. A real centre that hops or tunnels between like distortions shows their average, and one on another of the host's sites may differ.", "approximate_point_group": "Cs", "shells": [{"nucleus": "²⁷Al", "count": 1, "role": "the defect's own", "place_Å": "0.00 0.88 0.30", "from_the_nearest_atom_with_the_most_spin_Å": 3.11, "neighbours": "3 C at 1.96 to 1.97 Å", "spin_on_each_atom": {"HSE06": 0.024, "DD-PBE0": 0.025, "r²SCAN": 0.018, "PBEsol": 0.029, "PBEsol on the mesh": 0.029}, "spin_in_its_sphere_in_HSE06": {"s": -0.002, "p": -0.003, "d": 0.005}, "isotropic_a_MHz": {"HSE06": -14.7, "DD-PBE0": -12.4, "r²SCAN": -16.5, "PBEsol": -5.34, "PBEsol on the mesh": -3.03}, "axial_b_MHz": {"HSE06": -1.26, "DD-PBE0": -1.07, "r²SCAN": -1.57, "PBEsol": -0.6, "PBEsol on the mesh": -0.7}, "principal_values_in_HSE06_MHz": [-17.2, -14.4, -12.4], "axis_of_b_in_HSE06": "0.00 1.00 0.10", "quadrupole_coupling_eQVzz/h_MHz": {"HSE06": 22.0, "DD-PBE0": 21.7, "r²SCAN": 20.9, "PBEsol": 21.0, "PBEsol on the mesh": 21.4}, "η_in_HSE06": 0.11}, {"nucleus": "²⁹Si", "count": 1, "role": "the one with the most spin in HSE06", "place_Å": "0.00 -0.84 -2.29", "neighbours": "3 C at 1.87 to 1.88 Å", "spin_on_each_atom": {"HSE06": 0.388, "DD-PBE0": 0.374, "r²SCAN": 0.394, "PBEsol": 0.333, "PBEsol on the mesh": 0.329}, "spin_in_its_sphere_in_HSE06": {"s": 0.04, "p": 0.147, "d": 0.002}, "isotropic_a_MHz": {"HSE06": -345, "DD-PBE0": -325, "r²SCAN": -383, "PBEsol": -281, "PBEsol on the mesh": -289}, "axial_b_MHz": {"HSE06": -49.1, "DD-PBE0": -47.5, "r²SCAN": -49.2, "PBEsol": -42.6, "PBEsol on the mesh": -41.9}, "principal_values_in_HSE06_MHz": [-444, -297, -296], "axis_of_b_in_HSE06": "0.00 0.02 1.00"}, {"nucleus": "²⁹Si", "count": 2, "place_Å": "-1.50 -1.81 0.39", "from_the_nearest_atom_with_the_most_spin_Å": 3.22, "neighbours": "3 C at 1.87 to 1.90 Å", "spin_on_each_atom": {"HSE06": 0.1, "DD-PBE0": 0.099, "r²SCAN": 0.103, "PBEsol": 0.095, "PBEsol on the mesh": 0.099}, "spin_in_its_sphere_in_HSE06": {"s": 0.007, "p": 0.027, "d": 0.006}, "isotropic_a_MHz": {"HSE06": -67.7, "DD-PBE0": -65.7, "r²SCAN": -81.8, "PBEsol": -62.3, "PBEsol on the mesh": -63.1}, "axial_b_MHz": {"HSE06": -10.1, "DD-PBE0": -9.92, "r²SCAN": -10.7, "PBEsol": -9.21, "PBEsol on the mesh": -9.77}, "principal_values_in_HSE06_MHz": [-87.8, -58.7, -56.5], "axis_of_b_in_HSE06": "0.93 0.36 -0.07"}, {"nucleus": "²⁹Si", "count": 1, "place_Å": "0.00 0.91 -4.74", "from_the_nearest_atom_with_the_most_spin_Å": 3.01, "neighbours": "4 C at 1.88 Å", "spin_on_each_atom": {"HSE06": 0.021, "DD-PBE0": 0.021, "r²SCAN": 0.021, "PBEsol": 0.022, "PBEsol on the mesh": 0.021}, "spin_in_its_sphere_in_HSE06": {"s": 0.003, "p": 0.006, "d": 0.004}, "isotropic_a_MHz": {"HSE06": -27.3, "DD-PBE0": -26.9, "r²SCAN": -29.3, "PBEsol": -25.3, "PBEsol on the mesh": -26.5}, "axial_b_MHz": {"HSE06": -2.66, "DD-PBE0": -2.61, "r²SCAN": -2.78, "PBEsol": -2.38, "PBEsol on the mesh": -2.35}, "principal_values_in_HSE06_MHz": [-32.6, -25.0, -24.3], "axis_of_b_in_HSE06": "0.00 0.31 0.95"}, {"nucleus": "¹³C", "count": 1, "place_Å": "0.00 0.94 -2.86", "from_the_nearest_atom_with_the_most_spin_Å": 1.87, "neighbours": "4 Si at 1.87 to 1.89 Å", "spin_on_each_atom": {"HSE06": 0.051, "DD-PBE0": 0.051, "r²SCAN": 0.05, "PBEsol": 0.049, "PBEsol on the mesh": 0.049}, "spin_in_its_sphere_in_HSE06": {"s": 0.003, "p": 0.022}, "isotropic_a_MHz": {"HSE06": 19.1, "DD-PBE0": 17.4, "r²SCAN": 24.3, "PBEsol": 12.7, "PBEsol on the mesh": 13.9}, "core's_part_of_a_in_HSE06_MHz": -4.27, "axial_b_MHz": {"HSE06": 4.89, "DD-PBE0": 4.85, "r²SCAN": 4.99, "PBEsol": 4.57, "PBEsol on the mesh": 4.49}, "principal_values_in_HSE06_MHz": [28.9, 14.3, 14.1], "axis_of_b_in_HSE06": "0.00 -0.58 0.82"}, {"nucleus": "²⁹Si", "count": 2, "place_Å": "-1.54 -1.77 -4.73", "from_the_nearest_atom_with_the_most_spin_Å": 3.04, "neighbours": "4 C at 1.88 to 1.89 Å", "spin_on_each_atom": {"HSE06": 0.016, "DD-PBE0": 0.016, "r²SCAN": 0.015, "PBEsol": 0.017, "PBEsol on the mesh": 0.016}, "spin_in_its_sphere_in_HSE06": {"s": 0.002, "p": 0.004, "d": 0.003}, "isotropic_a_MHz": {"HSE06": -21.8, "DD-PBE0": -21.8, "r²SCAN": -23.1, "PBEsol": -22.0, "PBEsol on the mesh": -21.6}, "axial_b_MHz": {"HSE06": -1.91, "DD-PBE0": -1.88, "r²SCAN": -1.95, "PBEsol": -1.75, "PBEsol on the mesh": -1.65}, "principal_values_in_HSE06_MHz": [-25.6, -20.1, -19.6], "axis_of_b_in_HSE06": "-0.25 -0.15 0.96"}, {"nucleus": "¹³C", "count": 2, "place_Å": "-1.54 -1.78 2.25", "from_the_nearest_atom_with_the_most_spin_Å": 4.88, "neighbours": "4 Si at 1.87 to 1.89 Å", "spin_on_each_atom": {"HSE06": 0.029, "DD-PBE0": 0.029, "r²SCAN": 0.03, "PBEsol": 0.029, "PBEsol on the mesh": 0.03}, "spin_in_its_sphere_in_HSE06": {"s": 0.003, "p": 0.013}, "isotropic_a_MHz": {"HSE06": 19.6, "DD-PBE0": 18.8, "r²SCAN": 22.8, "PBEsol": 16.6, "PBEsol on the mesh": 15.3}, "core's_part_of_a_in_HSE06_MHz": -2.19, "axial_b_MHz": {"HSE06": 2.63, "DD-PBE0": 2.6, "r²SCAN": 2.69, "PBEsol": 2.47, "PBEsol on the mesh": 2.69}, "principal_values_in_HSE06_MHz": [24.8, 17.1, 16.8], "axis_of_b_in_HSE06": "-0.37 -0.11 0.92"}, {"nucleus": "²⁹Si", "count": 2, "place_Å": "-3.09 -2.67 2.85", "from_the_nearest_atom_with_the_most_spin_Å": 6.27, "neighbours": "4 C at 1.88 to 1.89 Å", "spin_on_each_atom": {"HSE06": 0.01, "DD-PBE0": 0.01, "r²SCAN": 0.01, "PBEsol": 0.01, "PBEsol on the mesh": 0.01}, "spin_in_its_sphere_in_HSE06": {"s": 0.002, "p": 0.003, "d": 0.002}, "isotropic_a_MHz": {"HSE06": -15.6, "DD-PBE0": -15.6, "r²SCAN": -16.8, "PBEsol": -15.6, "PBEsol on the mesh": -12.0}, "axial_b_MHz": {"HSE06": -1.13, "DD-PBE0": -1.12, "r²SCAN": -1.24, "PBEsol": -1.04, "PBEsol on the mesh": -1.12}, "principal_values_in_HSE06_MHz": [-17.8, -14.6, -14.2], "axis_of_b_in_HSE06": "0.84 0.54 0.07"}], "agreement_between_methods": {"about": "Each is against HSE06. The overlap is 1 − Σ|s − s′|/Σ(|s| + |s′|) over all atoms, and is 1 where their spins are the same. The counts and the mean are over the shells above that have a principal value of 5 MHz or more in HSE06, and the mean is of the changes' sizes, in the principal value whose axis lies nearest to that of HSE06's largest.", "DD-PBE0": {"overlap_of_the_atoms'_spins": 0.98, "shells_with_the_same_sign_of_a": "8 of 8", "same_strongest_shell": true, "mean_change_in_the_largest_principal_value_percent": 4}, "r²SCAN": {"overlap_of_the_atoms'_spins": 0.98, "shells_with_the_same_sign_of_a": "8 of 8", "same_strongest_shell": true, "mean_change_in_the_largest_principal_value_percent": 12}, "PBEsol": {"overlap_of_the_atoms'_spins": 0.93, "shells_with_the_same_sign_of_a": "8 of 8", "same_strongest_shell": true, "mean_change_in_the_largest_principal_value_percent": 17}}, "host_crystal": {"space_group": "P6_3mc", "primitive_cell_Å": ["3.0779 0.0000 0.0000", "-1.5390 2.6655 0.0000", "0.0000 0.0000 10.0772"], "supercell_matrix": [[0, 4, 0], [2, -1, -1], [-5, -2, 0]], "nearest_image_Å": 12.3}, "run_times": ["a rough start in PBEsol or PBEsol+U, an HSE06 relaxation, and the couplings in HSE06 and then in the three other methods, and in PBEsol on a mesh, in VASP (159 atoms): 2,995 s on 16 vCPUs (AMD EPYC)."]}